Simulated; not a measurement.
{"property": "formation energy and charge levels of a defect in a 2D semiconductor or insulator", "host": "monolayer GaTe (GaSe type)", "formula": "GaTe", "defect": "Sn on a site of Ga", "symbol": "Sn_Ga", "series": ["Atoms on a site of Ga, in monolayer GaTe, with what is put in changing", "Monolayers with Sn on the site of a cation, with the host changing"], "method": "Plane-wave PAW DFT in our DFT code, on a free-standing monolayer that repeats only in its plane, with no symmetry and no vibrations. r²SCAN+rVV10 made 65 rough relaxations in a cell of 36 sites at one k-point, from different sites, remade bonds, random moves and net spins, and from the lowest neutral shapes among 120 relaxations in the learned potential PET-MAD and in another. r²SCAN+rVV10 relaxed the lowest few at each charge in the main cell of 144 sites at Γ, and HSE06, which has no dispersion here, relaxed the lowest few of those, and each charge's shape at the next. r²SCAN+rVV10 also tried HSE06's lowest. rev-vdW-DF2 relaxed only r²SCAN+rVV10's lowest, or failing that HSE06's. Each of these three functionals has its own lattice, which is held. Forces were brought under 0.025 eV/Å. The charges from −2 to +2 were tried. The screened hybrid is a single point on HSE06's structure. It is r²SCAN with a share of exact exchange that follows the sheet's calculated screening, from 11% at short range to 100% at long range. Spin–orbit coupling is only in the values that name it, which are single points with any moment along the normal. Each listed charge's lowest state in the main cell was tested by our DFT code's search for lower electronic states. A charged cell is corrected to a lone defect by our own form of the dielectric-slab correction (after Komsa and others, Phys. Rev. X 4, 031044), with r²SCAN+rVV10's static polarisabilities and the far atoms' potentials.", "lab_check_and_known_error": "This kind missed its lab check for levels, sites and ionisation energies, and passed it for the type of doping. The levels were measured by tunnelling in Mo and W dichalcogenides on substrates, while these sheets are free, and are themselves uncertain by 0.1 to 0.35 eV. With spin–orbit shifts added, HSE06's one-electron levels missed 21 measured depths by 0.30 eV on average (14% of the gap, against a mark of 10%), mostly by being shallower, and ordered 87% of clearly different pairs rightly. Its charge transition levels missed 12 by 0.29 eV (15%), the screened hybrid's by 0.27 (14%), and both ordered only 55% rightly. HSE06 had the measured type of doping in 24 of 26 cases, and the site, shape or spin in 10 of 14, some of them measured on thicker crystals, and two hosts' ionisation energies missed by 3% on average. Before doubtful measurements were set aside those were 25 of 29, 10 of 15 and, for three hosts, 6%. No formation energy was checked against a measurement. In r²SCAN+rVV10, and mostly in Mo and W dichalcogenides, a cell about twice as large moved formation energies and levels by 0.02 eV on average (under 1% of the mean energy or gap), though a shallow carrier's can move by 0.2. In that functional VASP repeated 49 formation energies to 0.02 eV on average (0.7% of their mean size), and 99 levels to under 0.01 eV (0.3% of the gap). In 59 cases from across this kind, a search with three times the starts found an HSE06 state that was over 0.1 eV lower (4% of a typical gap) at 10 of 195 charges, by up to 0.85 eV, though at none in a Mo or W dichalcogenide.", "definitions": "A defect counts as named while its guests stay near their sites and no other atom leaves its own by most of a bond. Other defects of the same atoms, such as swaps, weren't searched in full. Charge transition levels are thermodynamic, between the lowest shapes and spins found at each charge, and include the weakly screened energy of charging a sheet in vacuum. Of the band gaps, only the screened hybrid's and G₀W₀'s have that energy too, so a level just beyond another method's edge (a negative depth) can be inside a free sheet's gap. The screened hybrid's depths can be a few tenths of an eV too large, as its gap is mostly wider than G₀W₀'s and lacks spin–orbit coupling. A substrate or a dielectric would narrow the gap, and make donors and acceptors shallower. A carrier spreads over the cell if its mean weight on the outer half of the atoms is over 60% of that on all. A charge that is only such a carrier isn't counted, and a method that doesn't hold a charge has no value for its levels. A defect that is positive at mid-gap acts as a donor, and one that is negative as an acceptor, while a neutral one may still be a deep trap. There two charges are given where a level lies within 0.1 eV, and a neutral defect's spread carrier counts as given up. The screening length is 2π times the in-plane polarisability. One-electron levels are Kohn–Sham eigenvalues above that method's valence band, aligned by the far atoms with no charge correction. They're among the ten bands on either side of the last filled one, less those that spread over the cell. Without spin or spin–orbit coupling each holds two electrons. HSE06's solid reservoirs have r²SCAN+rVV10's cells, which are scaled to its own minimum unless they hold layers, chains or molecules. In a limit that is rich in one of the host's elements, the monolayer sets the other's, and no further compound is considered. A method in which the monolayer is unstable against its elements has no such limits. Heights count from the bent sheet, and nearest atoms are in Å from the defect's middle, with z along the normal. Moments are Hirshfeld's. A small v is a vacancy.", "notes": ["At the charge +2, r²SCAN+rVV10 didn't hold a further hole at the defect.", "At the charge -2, r²SCAN+rVV10 didn't hold a further electron at the defect."], "host_values": {"lattice_constants_Å": {"HSE06": [4.091], "r²SCAN+rVV10": [4.064], "rev-vdW-DF2": [4.107]}, "bonds_in_HSE06_Å": {"Ga–Ga": [2.45], "Ga–Te": [2.67]}, "band_gap_eV": {"HSE06": 2.17, "screened hybrid": 2.83, "r²SCAN+rVV10": 1.85, "rev-vdW-DF2": 1.45, "r²SCAN+rVV10 with spin–orbit coupling": 1.71, "G₀W₀ from r²SCAN, on HSE06's structure": 2.87}, "valence_band_from_the_vacuum_eV": {"HSE06": -5.73, "screened hybrid": -6.09, "r²SCAN+rVV10": -5.54, "rev-vdW-DF2": -5.5, "r²SCAN+rVV10 with spin–orbit coupling": -5.41}, "static_screening_length_in_r²SCAN+rVV10_Å": 44.5, "carriers_trapped_by_the_perfect_sheet": {"about": "In the same cells and methods, the sheet with no defect was searched for a pair of holes or of electrons that traps itself, from joined atoms and broken bonds, and in HSE06 for a single carrier, from a few distortions. A positive depth means that they are lower trapped than in the band, and a negative one that the state is metastable. No barrier to trapping was calculated, and none of this was checked against a measurement.", "states": [{"carriers": "a hole", "structure_in_HSE06": "No bond is made or broken. The largest moment is 0.07 μB, on Te.", "transition": "(+1/0)", "above_the_valence_band_eV": {"HSE06": -0.29, "screened hybrid": 0.07}}]}, "formation_energy_eV_per_formula_unit": {"HSE06": -0.93, "r²SCAN+rVV10": -0.72, "rev-vdW-DF2": -0.58}}, "formation_energy_when_neutral_eV": {"from α-Sn and solid Ga (Cmce)": {"HSE06": 1.51, "r²SCAN+rVV10": 1.41, "rev-vdW-DF2": 1.11}, "on the two limits": "They are lower bounds, since a guest's own compounds with the host's elements may form first, which can raise them by several eV.", "Ga-rich, with Sn from α-Sn": {"HSE06": 1.51, "r²SCAN+rVV10": 1.41, "rev-vdW-DF2": 1.11}, "Te-rich, with Sn from α-Sn": {"HSE06": 0.57, "r²SCAN+rVV10": 0.69, "rev-vdW-DF2": 0.54}}, "charge_with_the_Fermi_level_at_mid_gap": {"HSE06": "+1", "screened hybrid": "+1", "r²SCAN+rVV10": "+1", "rev-vdW-DF2": "+1"}, "charges_stable_within_the_gap": {"HSE06": [1, 0, -1], "screened hybrid": [1, 0, -1]}, "charge_transition_levels": [{"transition": "(+1/0)", "from_the_vacuum_eV": {"HSE06": -4.32, "screened hybrid": -4.37, "r²SCAN+rVV10": -4.38, "rev-vdW-DF2": -4.65, "r²SCAN+rVV10 with spin–orbit coupling": -4.38}, "above_the_valence_band_eV": {"HSE06": 1.41, "screened hybrid": 1.71, "r²SCAN+rVV10": 1.16, "rev-vdW-DF2": 0.85, "r²SCAN+rVV10 with spin–orbit coupling": 1.03}, "below_the_conduction_band_eV": {"HSE06": 0.77, "screened hybrid": 1.12, "r²SCAN+rVV10": 0.69, "rev-vdW-DF2": 0.6, "r²SCAN+rVV10 with spin–orbit coupling": 0.68}}, {"transition": "(0/-1)", "from_the_vacuum_eV": {"HSE06": -3.92, "screened hybrid": -3.89, "r²SCAN+rVV10": -3.9, "rev-vdW-DF2": -4.12, "r²SCAN+rVV10 with spin–orbit coupling": -3.9}, "above_the_valence_band_eV": {"HSE06": 1.81, "screened hybrid": 2.19, "r²SCAN+rVV10": 1.64, "rev-vdW-DF2": 1.38, "r²SCAN+rVV10 with spin–orbit coupling": 1.51}, "below_the_conduction_band_eV": {"HSE06": 0.36, "screened hybrid": 0.64, "r²SCAN+rVV10": 0.21, "rev-vdW-DF2": 0.08, "r²SCAN+rVV10 with spin–orbit coupling": 0.2}}], "agreement_of_the_methods": "HSE06, r²SCAN+rVV10 and rev-vdW-DF2 agree on the sign of the formation energy from the elements, and span 0.40 eV, or 26% of the largest. HSE06, screened hybrid, r²SCAN+rVV10 and rev-vdW-DF2 agree on its charge at mid-gap. From the vacuum, the 4 functionals' (+1/0) levels span 0.33 eV, or 15% of HSE06's gap. From the vacuum, the 4 functionals' (0/-1) levels span 0.23 eV, or 11% of HSE06's gap.", "states": [{"charge": 1, "method": "HSE06", "net_spin_μB": 0, "structure": "One Sn lies on a site of Ga, with 1 Ga at 2.67 Å and 3 Te at 2.79 Å.", "Bader_charges_e": ["Sn +0.59"], "one_electron_levels_in_the_gap_eV": {"HSE06": ["1.90: empty, 60% on Te, 31% on Ga, 9% on Sn"], "r²SCAN+rVV10 with spin–orbit coupling": ["1.44 (×2): empty"]}, "charge_correction_eV": 0.66, "nearest_atoms": ["Sn 0.00 0.00 1.17", "Ga 0.00 0.00 -1.50", "Te 0.00 2.45 2.50", "Te -2.12 -1.23 2.50", "Te 2.12 -1.22 2.51"]}, {"charge": 0, "method": "HSE06", "net_spin_μB": 1, "structure": "One Sn lies 0.21 Å sideways from a site of Ga, with 1 Ga at 2.74 Å and 3 Te at 2.87 and 2.92 (×2) Å.", "largest_moments_μB": ["Te 0.16", "Ga 0.14", "Sn 0.14", "Te 0.14", "Te 0.10"], "Bader_charges_e": ["Sn +0.56"], "one_electron_levels_in_the_gap_eV": {"HSE06": ["1.33: up, filled, 58% on Te, 26% on Ga, 16% on Sn", "1.86: down, empty, 58% on Te, 31% on Ga, 11% on Sn"], "r²SCAN+rVV10 with spin–orbit coupling": ["1.07: filled", "1.43: empty"]}, "nearest_atoms": ["Sn 0.00 0.00 1.28", "Ga 0.02 0.31 -1.44", "Te 0.01 2.59 2.50", "Te 2.30 -1.06 2.70", "Te -2.30 -1.07 2.73", "Ga -2.09 -3.33 1.31", "Ga 2.10 -3.33 1.30", "Ga 2.05 3.73 1.18", "Ga -2.03 3.73 1.18", "Ga -4.13 0.19 1.25", "Ga 4.15 0.19 1.24"]}, {"charge": -1, "method": "HSE06", "net_spin_μB": 0, "structure": "One Sn lies 0.36 Å sideways from a site of Ga, with 1 Ga at 2.73 Å and 3 Te at 2.91 (×2) and 3.25 Å. The sheet bends by 0.2 Å across the cell.", "Bader_charges_e": ["Sn +0.55"], "one_electron_levels_in_the_gap_eV": {"HSE06": ["0.00: filled, 63% on Te, 37% on Ga", "1.05: filled, 57% on Te, 27% on Ga, 16% on Sn"], "r²SCAN+rVV10 with spin–orbit coupling": ["0.92 (×2): filled"]}, "charge_correction_eV": 0.66, "nearest_atoms": ["Sn 0.00 0.00 1.23", "Ga 0.63 0.42 -1.38", "Te 0.32 2.60 2.50", "Te 2.42 -0.97 2.53", "Te -2.26 -1.25 3.21", "Ga -1.85 -3.22 1.51", "Ga -3.77 0.08 1.50", "Ga 2.28 3.70 1.09", "Ga 2.34 -3.28 1.22", "Ga 4.33 0.19 1.10", "Ga -1.72 3.73 1.21", "Te -1.66 -0.91 -2.37"], "next_states_found": [{"higher_by_eV": {"HSE06": 0.02}, "net_spin_μB": 0, "structure": "One Sn lies 0.06 Å inwards and 0.56 Å sideways from a site of Ga, with 1 Ga at 2.74 Å and 3 Te at 2.97, 2.99 and 3.04 Å. The sheet bends by 0.2 Å across the cell."}]}], "lowest_neutral_shapes_of_the_search": [{"method": "r²SCAN+rVV10, roughly, in the small cell", "above_the_lowest_eV": 0.0, "net_spin_μB": 1, "structure": "One Sn lies 0.24 Å sideways from a site of Ga, with 1 Ga at 2.71 Å and 3 Te at 2.87 (×2) and 2.88 Å."}, {"method": "r²SCAN+rVV10, roughly, in the small cell", "above_the_lowest_eV": 0.02, "net_spin_μB": 1, "structure": "One Sn lies on a site of Ga, with 1 Ga at 2.73 Å and 3 Te at 2.86 Å."}], "run_times": ["r²SCAN+rVV10 single point in our DFT code (36 atoms): 15 s on 4 vCPUs (AMD EPYC).", "r²SCAN+rVV10 rough relaxations of the search, up to eight in turn, in our DFT code, 16 runs (36 atoms): 49 to 8,788 s each on 4 vCPUs (AMD EPYC, Intel Xeon).", "relaxations with a learned potential, and not DFT (36 atoms): 9 s on one shared H100.", "relaxations with the learned potential PET-MAD, and not DFT (36 atoms): 82 s on 16 vCPUs (AMD EPYC).", "r²SCAN+rVV10 single point in our DFT code, 5 runs (144 atoms): 76 to 201 s each on 16 vCPUs (AMD EPYC, Intel Xeon).", "r²SCAN+rVV10 relaxation in our DFT code, in which at least one calculation stopped for want of memory, 3 runs (144 atoms): 346 to 837 s each on 16 vCPUs (Intel Xeon).", "r²SCAN+rVV10 relaxation in our DFT code (144 atoms): 279 s on 60 vCPUs (Intel Xeon).", "r²SCAN+rVV10 relaxation in our DFT code, 4 runs (144 atoms): 173 to 427 s each on 16 vCPUs (AMD EPYC, Intel Xeon).", "r²SCAN+rVV10 relaxation in our DFT code, 2 runs (144 atoms): 17 to 28 s each on one H200.", "HSE06 single point in our DFT code (144 atoms): 19 s on one H200.", "HSE06 relaxation in our DFT code, 8 runs (144 atoms): 12 to 25 s each on one H200.", "HSE06 search for a lower electronic state in our DFT code, 3 runs (144 atoms): 44 to 52 s each on one H200.", "r²SCAN+rVV10 search for a lower electronic state in our DFT code, 3 runs (144 atoms): 414 to 620 s each on 16 vCPUs (AMD EPYC, Intel Xeon).", "screened hybrid single point in our DFT code (144 atoms): 62 s on one H200.", "screened hybrid single point with a search for a lower electronic state in our DFT code, 3 runs (144 atoms): 70 to 165 s each on one H200.", "rev-vdW-DF2 single point in our DFT code (144 atoms): 58 s on 16 vCPUs (AMD EPYC).", "rev-vdW-DF2 relaxation with a search for a lower electronic state in our DFT code, 3 runs (144 atoms): 91 to 422 s each on 16 vCPUs (AMD EPYC, Intel Xeon).", "r²SCAN+rVV10 spin–orbit single point in our DFT code (144 atoms): 23 s on one H200.", "r²SCAN+rVV10 spin–orbit single point with a search for a lower electronic state in our DFT code, 3 runs (144 atoms): 16 to 57 s each on one H200.", "HSE06 search for a lower electronic state in our DFT code, in which at least one calculation stopped for want of memory (144 atoms): 957 s on 16 vCPUs (AMD EPYC).", "HSE06 search for a lower electronic state in our DFT code (144 atoms): 59 s on one H100.", "r²SCAN+rVV10 search for a lower electronic state in our DFT code, in which at least one calculation stopped for want of memory (144 atoms): 806 s on 16 vCPUs (Intel Xeon).", "r²SCAN+rVV10 search for a lower electronic state in our DFT code (144 atoms): 17 s on one H100."]}